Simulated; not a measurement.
{"formula": "YCu2Sn", "space_group": "P6_3/mmc", "property": "Bader charges", "method": {"name": "r²SCAN, with Bader's analysis of the density", "program": "our DFT code", "known_error": "In our tests on over 100 crystals, our DFT code's and VASP's mean charges of an element differed by 0.01 e in the median, and by about 0.3 e at most, in perchlorates, where our DFT code's match a calculation with all the electrons."}, "notes": ["A Bader charge is not an oxidation state: in a salt it's usually smaller, and in an alloy it also counts how the atoms share the space.", "Our own script averages the atoms' charges, and gives any maximum of the density on a bond between two like atoms of a non-metal or metalloid to those atoms.", "Electrons between the atoms, as in an electride, count as an atom's unless the density has a maximum there.", "The values leave out spin–orbit coupling."], "structure": {"cell": {"a": 4.42, "c": 8.779}, "sites": [["Y", "2c", "1/3", "2/3", 0.25], ["Cu", "4f", "1/3", "2/3", 0.5985], ["Sn", "2a", 0, 0, 0]], "relaxed_in": "r²SCAN", "starting_structure": "a calculated one from the Alexandria database"}, "values": {"mean_charges_e": {"Y": 1.67, "Cu": -0.6, "Sn": -0.46}, "mean_basin_volumes_Å3": {"Y": 15.3, "Cu": 16.9, "Sn": 25.1}}, "ground_state": {"method": "r²SCAN", "program": "our DFT code", "energy_above_hull_meV_per_atom": 78, "magnetic_order": "none"}, "run_times": {"this_property": ["Our DFT code, r²SCAN single point with Bader charges (8 atoms, 726 k-points): 17 s on 4 vCPUs (AMD EPYC)."]}}